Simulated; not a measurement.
{"formula": "BaSm2CuO5", "space_group": "Pnma", "property": "altermagnetism and spin splitting", "method": {"name": "r²SCAN+U (U = 3 eV on Cu)", "program": "our DFT code", "known_error": "Its classing of a given order agreed with a second analysis for all 137 antiferromagnets in our tests, so it is as sure as the calculated order and structure."}, "notes": ["In the calculated order, spins are opposed in half of the Cu–Cu pairs at 5.15 Å and in all at 5.76 Å. The real crystal's pattern can be another.", "The class leaves out the moments of the 4f electrons that are held in the core, and so holds only while those have no order of their own.", "The remaining notes are on the crystal's structure and ground state.", "Sm is calculated as trivalent, with its 4f electrons held in the core, so their moment and levels are left out. Its PAW file is pslibrary's, regenerated with an added f projector that was set by agreement with VASP.", "Sm's empty 4f level may really lie below the conduction band, and narrow the gap.", "In our tests on ten oxides and oxychlorides of divalent Cu, the gap in r²SCAN with a U missed measured ones by 0.4 eV on average, and was from 1.0 too narrow to 0.4 too wide.", "r²SCAN+U can choose the wrong magnetic order, or give one to a crystal that really has none."], "values": {"is_altermagnet_without_4f_moments": false, "largest_spin_moment_within_a_sphere_without_4f_moments_μB": 0.65, "best_other_order_less_best_altermagnet_meV_per_magnetic_atom": -1.1}, "structure": {"cell": {"a": 12.379, "b": 5.76, "c": 7.295}, "sites": [["Ba", "4c", 0.0936, 0.25, 0.0685], ["Sm", "4c", 0.2116, 0.25, 0.6134], ["Sm", "4c", 0.4258, 0.25, 0.8951], ["Cu", "4c", 0.3398, 0.25, 0.2848], ["O", "4c", 0.402, 0.25, 0.5752], ["O", "8d", 0.0675, 0.5107, 0.6675], ["O", "8d", 0.2276, 0.0078, 0.3501]], "relaxed_in": "r²SCAN+U (U = 3 eV on Cu)", "starting_structure": "a measured one from the Crystallography Open Database"}, "ground_state": {"method": "r²SCAN+U", "program": "our DFT code", "energy_above_hull_meV_per_atom": 0, "magnetic_order_without_4f_moments": "antiferromagnetic"}, "notes_on_the_results": {"notes": ["It isn't an altermagnet, since a translation takes one spin's atoms to the other's, which makes the two spins' bands the same at every k-point. Of the orders that were searched, the best altermagnet lies 1.1 meV per Cu higher. That compares the best order of each sort on the structure and k-points of the search's rougher runs, and so leaves out what each gains by relaxing."]}}